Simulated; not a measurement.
{"formula": "KCu3Se2", "space_group": "C2/m", "property": "electronic permittivity and Born charges", "method": {"name": "HSE06 perturbation theory, with the ions held, on the structure from r²SCAN", "program": "dft", "known_error": "In our tests of HSE06 on 19 crystals without moments, the electronic permittivity was typically 2% from the measured one, and at worst 35% too low."}, "notes": ["The remaining notes are on the crystal's structure and ground state.", "r²SCAN puts Cu's and Ag's filled d levels too high, so such a compound's gap is typically 0.6 to 1.1 eV too narrow, and can close."], "caution": "Some of these results are doubtful; see the notes after them.", "structure": {"cell": {"a": 15.172, "b": 3.995, "c": 8.4, "beta": 112.23}, "sites": [["K", "4i", 0.1356, 0, 0.0477], ["Cu", "4i", 0.0603, 0, 0.4135], ["Cu", "4i", 0.3106, 0, 0.5527], ["Cu", "4i", 0.4143, 0, 0.3775], ["Se", "4i", 0.1976, 0, 0.6878], ["Se", "4i", 0.4777, 0, 0.7663]], "relaxed_in": "r²SCAN", "starting_structure": "a calculated one from the Open Quantum Materials Database"}, "values": {"electronic_permittivity": null, "refractive_index": null, "principal_refractive_indices": null, "birefringence": null, "reflectance_below_the_gap": null, "electronic_polarisability_Å3_per_formula_unit": null, "electronic_permittivity_tensor": null, "born_charges_e": null}, "ground_state": {"method": "r²SCAN", "program": "dft", "energy_above_hull_meV_per_atom": 23, "magnetic_order": "none"}, "notes_on_the_results": {"notes": ["The numbers that follow are only as calculated, and are too unsure to count as results. The response to a field didn't converge with the k-points of our usual mesh, and no finer one was run.", "Electronic permittivity ε∞, with the ions held: 7.12 along b, and from 5.45 to 7.01 in the plane of a and c, with a mean of 6.53. Well below the gap and above the vibrations, the mean gives a refractive index of 2.555, and the birefringence is 0.334.", "Born charges in e, as means over directions: K +1.40 (principal values +1.10, +1.15 and +1.96), Cu1 +0.80 (principal values +0.29, +0.87 and +1.24), Cu2 +0.85 (principal values +0.51, +0.96 and +1.08), Cu3 +0.82 (principal values +0.38, +0.95 and +1.14), Se1 −2.02 (principal values −2.57, −1.92 and −1.57), Se2 −1.85.", "Where the gap without exact exchange is narrow or closed, as it is here, HSE06's electronic permittivity can be far off.", "The structure's stability wasn't tested in HSE06. In r²SCAN a vibration at Γ is imaginary, at 26i cm⁻¹.", "The remaining notes are on the crystal's structure and ground state.", "Learned potentials relaxed some other structures of this formula and put them higher, and DFT didn't calculate them, so one may still be lower."]}, "run_times": {"this_property": ["HSE06 single point (12 atoms, 36 k-points): 30 s on 16 vCPUs (Intel Xeon).", "HSE06 DFPT permittivity and Born charges with their ground state (12 atoms, 36 k-points): 11 min on 16 vCPUs (AMD EPYC).", "Together these used 3.1 vCPU-hours."]}}